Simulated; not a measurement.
{"formula": "AgCO2N6", "space_group": "P2/c", "property": "band gap", "method": {"name": "HSE06, without phonons or spin–orbit coupling, but for the values that name the coupling", "program": "dft", "known_error": "In our tests on 80 compounds of Cu or Ag, HSE06 missed the measured gap by 0.35 eV on average, and was usually too narrow."}, "notes": ["Coordinates of k are in the reciprocal axes of the conventional cell."], "values": {"band_gap_eV": 3.5, "gap_type": "indirect", "valence_top_at": "zone-boundary point k = (0, 0.5, 0)", "conduction_bottom_at": "zone-boundary point k = (0.5, 0.5, 0)", "least_direct_gap_eV": 3.59, "least_direct_gap_at": "zone-boundary point k = (0, 0.5, 0)", "band_gap_with_spin_orbit_eV": 3.48}, "structure": {"cell": {"a": 6.696, "b": 5.107, "c": 14.26, "beta": 93.16}, "sites": [["Ag", "2a", 0, 0, 0], ["Ag", "2e", 0, 0.0139, 0.25], ["C", "4g", 0.4575, 0.2053, 0.2026], ["O", "4g", 0.0244, 0.3784, 0.8658], ["O", "4g", 0.3261, 0.3049, 0.8215], ["N", "4g", 0.2014, 0.448, 0.8568], ["N", "4g", 0.2436, 0.3065, 0.3863], ["N", "4g", 0.2613, 0.1627, 0.0813], ["N", "4g", 0.2707, 0.149, 0.1756], ["N", "4g", 0.4308, 0.2286, 0.0495], ["N", "4g", 0.4428, 0.2556, 0.3754]], "relaxed_in": "r²SCAN", "starting_structure": "a calculated one from the Materials Cloud three-dimensional crystals database, as copied in the data set Massive Atomic Diversity"}, "ground_state": {"method": "r²SCAN", "program": "dft", "energy_above_hull_meV_per_atom": 772, "band_gap_eV": 2.31, "magnetic_order": "none"}, "notes_on_the_results": {"notes": ["The gap with spin–orbit coupling is HSE06's, less the 0.02 eV that the coupling takes from the gap in r²SCAN on this structure."]}, "run_times": {"this_property": ["HSE06 single point with band energies (40 atoms, 30 k-points, bands at 8 k-points): 48 s on 32 vCPUs (Intel Xeon).", "r²SCAN+SOC single point with band energies (40 atoms, 24 k-points, with a search for the band edges over many further k-points): 43 s on 16 vCPUs (Intel Xeon).", "Together these used 37 vCPU-minutes.", "Of these, the runs added for a study of the band edges with spin–orbit coupling (methods run: r²SCAN+SOC) used 11 vCPU-minutes.", "A calculation may also rest on runs that weren't added for it."]}}